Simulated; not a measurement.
{"film": "amorphous In–Mg oxide (In:Mg = 5:1)", "defect": "a proton", "series": "Protons in whole cells of amorphous oxides, from film to film", "method": "Plane-wave PAW DFT in our DFT code, at the one k-point (¼, ¼, ¼) and at the film's own fixed lattice. r²SCAN found the structures, with the middle of a smooth cutoff at 330 eV in the searches and then at 540 eV. HSE06, DD-PBE0 and HISS are single points at those structures, at 510 eV. DD-PBE0 has 1/ε∞ = 0.254 of exact exchange, by the film's calculated ε∞, and HISS is a double range-separated hybrid. An even number of electrons was relaxed without spin, and then tested for a lower magnetic state in r²SCAN, but not in the hybrids. \"HSE06, relaxed\" has each structure converged again in HSE06. The search alone was at the k-point (½, ½, ½). A site is named by the metals about its O in the perfect film. The proton was relaxed from three starts on every O, and from more on the lower ones, with no anneal of the film. The hydride was relaxed in holes throughout the cell, and again about the lowest. A minimum or a hop wasn't kept if its atoms that move over 0.5 Å are 20 or more, and form a chain across the cell, and so join their own images. A glass can relax for good when it's disturbed. So at low or limiting minima the defect was undone and the film relaxed, and any gain of over 0.05 eV was added back there, and at each minimum that is nearer to that film than to the first. That test can miss a gain, so a low site may still owe some of its depth to one. It can also find a gain that a form hadn't taken, which puts that form too high. At −1, H was also searched throughout the cell as a hydroxyl beside two electrons that metals trap, mostly by drawing two metals together as the O between them made way, or by making room for a lone pair on any Sn, Sb or Ge. That search was at (¼, ¼, ¼), and passed over any form whose undoing left the glass itself lower. Each such form has its own correction for images. It had no hops, so how fast it arises is unknown. The table's energies are r²SCAN single points at 540 eV on the search's structures. An O's lowest minimum may also be one that the search for hops came upon, and the low sites were searched hardest. The cell's lowest were relaxed again at 540 eV. A formation energy has the Fermi level at the same method's conduction edge, with the atoms at rest, counts O from ½O₂ and H from ½H₂, and has Kumagai and Oba's correction for a charge's images, as the mean over the cell's converged structures at that charge. The level is the Fermi level at which the lowest forms that were found at the two charges tie, wherever they lie in the cell. It's counted from that edge, so one in the gap is negative. Lengths, charges and harmonic wavenumbers are r²SCAN's. A metal counts as bonded to O and to H within 2.65 and 2.45 Å for In and 2.65 and 2.45 Å for Mg. A bond to O is broken or made if it passes that by 0.15 Å on both sides.", "film's_making": "The film is modelled by 6 cubic and periodic cells of 145 atoms, with no surface and no hydrogen of their own. They're fully oxidised (In at +3, Mg at +2), so no cation dopes them, and they have no carriers. A learned potential cooled each from a melt, at 30 K/ps from 1,900 to 700 K, at no pressure. Its cations began mixed at random, and cells so small can't show whether they would separate. 2 more of this film's cells were dropped for beginning to crystallise. r²SCAN relaxed the cells to zero pressure, though a cube keeps a shear stress, mostly of 1 to 2 GPa, and aged them: it put a vacancy (neutral, and +2) or a proton at each O, or a hydride beside each metal atom, relaxed, undid that and relaxed again, and kept forms that were over 0.04 eV lower with no O–O or metal–metal bond. A wider search can still find lower ones. A sputtered or ALD film isn't made so, and its structure may differ.", "known_errors": "The following tests are of the same methods in amorphous In–Ga–Zn oxides, and not in this film. In six cells of different compositions, r²SCAN's search for the proton went on with more starts at every O and about 70% more hops, which lowered the lowest site in one, by 0.06 eV. An anneal by a learned potential, of 32 ps at up to 900 K, then led to a deeper site in two, by 0.12 and 0.18 eV (9 and 15% of the long-range barrier), or in all six, by up to 0.5, if changes that span the cell count. None of those cells was of lowered density. Some of a site's depth in a hybrid may be a gain of the film's that r²SCAN lacks. The remaining tests were of defects at single sites in such films. Forms in five compositions were relaxed again in cells eight times as large, in r²SCAN at the lower cutoff and with no new search. Some bare vacancies then gave their electrons to the band, and fell by 0.4 to 1.5 eV (30% of r²SCAN's gap or more), so the small cell can hold forms that a film wouldn't. They were all three neutral ones whose filled level lay within 0.3 eV of the conduction edge, three of 13 from there to 0.7, and seven of nine at +1 within 0.6, but none of 13 deeper forms. With electrons kept at the defect, 39 levels moved by 0.05 eV (root mean square; 4% of that gap), and 81 formation energies by 0.06, but 20 others, in which more than five atoms move over 0.5 Å, by 0.18 (15%). At the same structures, 16 r²SCAN levels differed in VASP by 0.04 eV, and 40 formation energies by 0.07 (root mean squares; 3 and 5% of the gap). From each method's conduction edge, 29 levels lay on average 0.57 eV higher in r²SCAN than in the RPA with G₀W₀'s edge, and 0.40 higher in HSE06 (19 and 14% of G₀W₀'s gap). DD-PBE0's and HISS's differed from the RPA's by 2 and 5% of it (root mean squares), though their gaps are 17% wider. Those tests were made before the hydroxyl was searched at −1. With about twice the starts its energy stayed within 0.05 eV at 17 of 24 sites, fell at six, by up to 0.3 eV (about 25% of r²SCAN's gap), and rose at one, by 0.4. A site then also starts from the whole cell's other minima, which lowered about one in eight, by a median of 0.3 eV and up to 1.2. Others may be missed by as much. In cells eight times as large, 20 forms with two electrons trapped beside one H were relaxed again too. Five of the nine whose filled level lay over r²SCAN's conduction edge or within 0.3 eV of it gave them to the band, but none of 11 deeper ones. With their electrons kept, their levels moved by 0.05 eV (root mean square; 3% of r²SCAN's gap). With the hydroxyl, 13 r²SCAN levels differed in VASP by 0.02 eV (2% of the gap), and 11 lay on average 0.57 eV over the RPA's, HSE06's 0.36 over, DD-PBE0's 0.04 under and HISS's 0.06 over (19, 12, 1 and 2% of G₀W₀'s gap). The correction for images puts its whole charge at the H, which by a model of two point charges lowers its level by about 0.02 eV.", "lab_check": "Nothing that this method gives for defects in this film has been checked against measurements. Against six measured amorphous oxides with Sn or Mg, HSE06's gaps were on average 31% too narrow, and HISS's and DD-PBE0's 12 and 15% off (root mean squares). What follows is of the same method in oxides of In, Ga and Zn alone. We found no measured thermodynamic level or formation energy of this defect in an amorphous film, so those and their trends with composition are unchecked. r²SCAN and HSE06 make H a shallow donor in crystalline ZnO, In₂O₃ and β-Ga₂O₃, as H or muonium is observed to be, while DD-PBE0 and HISS put its (+1/−1) level 0.3 eV under β-Ga₂O₃'s conduction edge. In dense amorphous InGaZnO₄ each method makes the lowest H⁺ stabler than the lowest H⁻ up to the conduction edge, in all eight cells, and in HSE06 no neutral atom was stable at any of 58 sites, as measured carriers and muons imply. A hydroxyl beside two trapped electrons, which was searched after that check, is stabler than the cell's lowest H⁺ at the edge in one of them in DD-PBE0 and HISS, and in none in r²SCAN or HSE06. With no bar set, H⁻'s filled level there (at the 50 or so sites where it stood out from the valence band) was on average 27% shallower in HSE06 than a measured state that grows with H but may be OH's, and 3 to 6% deeper in HISS and DD-PBE0. Five of hydrogen's harmonic wavenumbers in crystalline ZnO and In₂O₃ were 5.3% from measured ones in r²SCAN (root mean square, with the stretches' anharmonicity taken out), which just misses our bar of 5%. HSE06's gap of amorphous InGaZnO₄ is 21% under measured ones, and DD-PBE0's and HISS's are 8 to 9% over.", "cell": {"name": "cell 1", "atoms": "In50 Mg10 O85", "side_Å": 12.41, "film's_density_g/cm³": 6.47, "defects_per_cm³": "5e+20"}, "table_in_r²SCAN": {"columns": "the O and its metals; and at its lowest minimum, H's distances to that O and to the next in Å, the furthest move of an atom of the film in Å, and the energy. Energies are in eV, over the table's lowest.", "rows": ["60 In4 1.003 1.71 0.5 1.81", "61 In4 0.991 1.77 0.2 1.66", "62 In3 1.038 1.54 0.6 1.30", "63 In4 1.016 1.56 0.6 1.55", "64 In3 0.978 2.14 1.1 1.16", "65 In3 1.056 1.48 0.5 0.38", "66 In3Mg 0.983 1.99 0.8 1.56", "67 In2Mg2 0.980 1.89 1.3 0.16", "68 In4 0.980 1.84 1.1 0.89", "69 In3 0.971 2.51 1.0 0.66", "70 In3Mg 1.046 1.47 0.4 1.17", "71 In4 1.010 1.61 0.9 0.91", "72 In4 0.987 1.76 0.8 1.32", "73 In4 1.008 1.60 0.3 0.57", "74 In3 0.985 1.75 0.9 0.28", "75 In4 0.985 1.97 1.0 1.02", "76 In3Mg 0.976 1.83 0.5 0.73", "77 In3Mg 0.973 2.03 0.2 1.19", "78 In4 0.994 1.71 0.3 0.86", "79 In4 0.981 2.04 0.4 1.41", "80 In3 0.973 2.71 0.6 1.06", "81 In3Mg 0.980 1.78 0.5 1.38", "82 In2Mg2 0.974 2.04 0.4 1.13", "83 In4 0.995 1.71 0.6 1.18", "84 In3Mg 0.999 1.76 0.3 1.40", "85 In4 1.055 1.42 0.8 0.50", "86 In3 0.980 2.14 0.2 0.59", "87 In3 0.969 2.33 0.5 1.16", "88 In4 0.978 2.03 1.2 0.73", "89 In3 1.024 1.60 0.3 0.56", "90 In3Mg 0.970 2.20 0.9 0.66", "91 In4 0.980 2.15 0.3 0.54", "92 In3 0.976 2.12 1.1 0.74", "93 In4 1.051 1.42 0.4 0.63", "94 In3 1.029 1.59 0.4 0.46", "95 In3Mg 1.003 1.73 0.4 0.83", "96 In3Mg 0.982 2.00 0.6 0.96", "97 In3 0.976 2.15 0.3 0.76", "98 In3Mg2 0.979 1.93 1.0 1.21", "99 In3Mg 0.994 1.89 1.2 0.98", "100 InMg3 0.966 2.05 0.9 0.43", "101 In2Mg2 0.967 2.40 1.1 0.88", "102 In3Mg 0.989 1.87 0.5 0.52", "103 In3Mg 1.018 1.58 0.9 1.31", "104 In4 1.001 1.69 0.4 0.93", "105 In3 1.003 1.55 0.7 0.91", "106 In4 1.019 1.59 0.5 1.23", "107 In2Mg2 0.970 2.26 0.6 1.00", "108 In2Mg 1.000 1.71 1.0 0.24", "109 In3Mg 0.992 1.60 0.5 1.46", "110 In3 0.969 1.88 0.2 1.09", "111 In4 0.971 2.13 0.2 1.13", "112 In3Mg 1.021 1.65 0.9 1.02", "113 In4 1.005 1.71 0.6 0.84", "114 In4 0.983 2.04 0.5 1.17", "115 In4 0.973 1.80 0.2 1.21", "116 In4 0.969 2.33 1.4 0.90", "117 In3Mg 0.988 1.85 0.9 0.88", "118 In4 1.002 1.71 0.4 0.87", "119 In4 0.993 1.66 1.3 0.35", "120 In4 0.977 2.00 1.4 0.95", "121 In4 0.983 1.84 0.5 1.05", "122 InMg3 0.973 2.07 0.7 0.78", "123 In3Mg 0.976 2.32 0.6 1.07", "124 In3Mg 0.966 2.38 0.3 1.26", "125 In3Mg 0.978 2.01 0.3 1.15", "126 In3 1.001 1.69 0.4 0.20", "127 In4 1.025 1.61 0.5 1.79", "128 In4 0.982 1.92 0.3 0.59", "129 In3Mg 0.991 1.72 0.5 1.01", "130 In3Mg 0.981 1.87 1.3 0.92", "131 In3Mg 1.012 1.59 0.4 1.21", "132 In4 0.992 1.87 0.7 1.43", "133 In3 0.970 2.56 0.4 0.84", "134 In3Mg 0.991 1.89 1.4 0.86", "135 In3Mg 0.987 1.83 1.0 0.85", "136 In2Mg 0.982 1.94 0.3 0.00", "137 In3 1.002 1.66 0.4 0.46", "138 In4 1.053 1.47 0.4 1.21", "139 In3 0.979 1.90 0.4 1.01", "140 In3Mg 1.028 1.54 0.5 1.03", "141 In2Mg 0.971 2.31 0.4 0.56", "142 In3Mg 0.998 1.70 0.7 0.80", "143 In3Mg2 0.991 1.75 0.3 0.31", "144 In4 1.036 1.54 0.4 0.57"], "mean_eV": 0.92, "standard_deviation_eV": 0.37, "mean_by_metals_eV": {"In2Mg": "0.26 at 3 sites", "In3": "0.76 at 18 sites", "In2Mg2": "0.80 at 4 sites", "In4": "1.03 at 31 sites", "In3Mg": "1.05 at 25 sites"}}, "cell's_gap_eV": {"r²SCAN": 1.15, "HSE06": 2.13, "DD-PBE0": 2.86, "HISS": 3.06, "HSE06, relaxed": 2.2}, "lowest_at_charge_+1": [{"site": "O 136 (In2Mg)", "its_metals_in_the_perfect_film_(and_how_many_O_each_has)": "Mg at 1.94 Å (4 O), In at 2.08 Å (6 O), In at 2.08 Å (6 O)", "hydrogen_is": "a hydroxyl", "hydrogen": [{"nearest_O_Å": 0.982, "next_O_Å": 1.95, "between_those_O_Å": 2.86, "nearest_O's_metals": "Mg at 2.07 Å (5 O), In at 2.23 Å (6 O), In at 2.25 Å (6 O)", "Bader_charge_e": 0.6}], "H's_wavenumbers_cm⁻¹": [3440, 1035, 868], "film's_change": {"furthest_move": "O by 0.34 Å"}, "atoms_within_3.5_Å_xyz": "H 0.00 0.00 0.00; O -0.89 -0.23 0.35; O 1.21 0.76 -1.32; O 1.61 -1.04 1.40; Mg -1.46 1.60 1.14; In -1.63 -1.24 -1.50; In -0.37 -1.66 2.02; In 2.76 0.48 0.01; O 0.30 2.02 2.02; O 0.22 -2.10 -2.03; O -1.66 1.01 -2.23; In 0.04 2.40 -1.82; O -1.36 3.03 -0.37; In 2.13 -2.66 0.14; In 1.77 -0.65 -2.87; O 0.15 -3.41 0.69", "formation_energy_eV": {"r²SCAN": -1.54, "HSE06": -1.43, "DD-PBE0": -1.12, "HISS": -1.12, "HSE06, relaxed": -1.4}}, {"site": "O 67 (In2Mg2)", "its_metals_in_the_perfect_film_(and_how_many_O_each_has)": "Mg at 1.98 Å (4 O), In at 2.13 Å (5 O), In at 2.20 Å (6 O), Mg at 2.26 Å (5 O)", "hydrogen_is": "a hydroxyl", "hydrogen": [{"nearest_O_Å": 0.98, "next_O_Å": 1.89, "between_those_O_Å": 2.82, "nearest_O's_metals": "Mg at 2.05 Å (5 O), Mg at 2.15 Å (5 O), In at 2.19 Å (6 O)", "Bader_charge_e": 0.6}], "H's_wavenumbers_cm⁻¹": [3409, 1011, 823], "film's_change": {"furthest_move": "In by 1.32 Å", "move_over_0.5_Å": "2 In and 1 O", "bonds_broken": "4 In–O", "bonds_made": "3 In–O and 1 Mg–O"}, "atoms_within_3.5_Å_xyz": "H 0.00 0.00 0.00; O 0.10 -0.95 -0.20; O -0.90 1.65 0.24; Mg -1.90 0.58 -1.35; O 2.01 0.86 -1.00; Mg 2.10 -1.35 -0.45; In -0.28 -2.35 1.44; Mg -0.47 -2.03 -1.97; In 2.21 1.86 0.74; In -0.99 1.52 2.40; O -0.59 -0.75 2.93; O 0.64 -0.72 -3.06; O -2.24 -1.29 -2.02; O 1.98 -2.19 1.49; In 1.01 1.49 -2.82; O 0.98 2.21 2.42; O -3.22 -1.08 0.77", "formation_energy_eV": {"r²SCAN": -1.38, "HSE06": -1.28, "DD-PBE0": -0.97, "HISS": -0.94, "HSE06, relaxed": -1.25}}], "lowest_H⁻_at_charge_−1,_from_133_starts": [{"hydrogen_is": "H on metal", "hydrogen": [{"nearest_O_Å": 2.391, "its_metals": "In at 1.77 Å (5 O), In at 2.28 Å (5 O)", "Bader_charge_e": -0.42}], "H's_wavenumbers_cm⁻¹": [1632, 803, 488], "film's_change": {"furthest_move": "O by 0.38 Å", "bonds_broken": "1 Mg–O", "bonds_made": "1 Mg–O"}, "atoms_within_3.5_Å_xyz": "H 0.00 0.00 0.00; In -0.61 0.02 1.67; In -1.58 -0.64 -1.51; O 0.23 0.05 -2.38; O -2.32 -1.16 0.34; O 2.56 -0.73 -0.02; O 1.14 1.25 2.18; O 0.09 -2.07 2.08; In 2.32 0.76 -1.66; In 1.46 -2.61 0.59; O 1.48 2.51 -0.92; O -2.22 1.81 1.13; O -2.07 1.46 -1.85", "formation_energy_eV": {"r²SCAN": 1.11, "HSE06": 0.99, "DD-PBE0": 0.67, "HISS": 0.6, "HSE06, relaxed": 0.93}}, {"hydrogen_is": "H on metal", "hydrogen": [{"nearest_O_Å": 2.591, "its_metals": "In at 1.85 Å (4 O), In at 1.94 Å (5 O)", "Bader_charge_e": -0.46}], "H's_wavenumbers_cm⁻¹": [1620, 796, 576], "film's_change": {"furthest_move": "O by 0.99 Å", "move_over_0.5_Å": "1 O and 1 In", "bonds_broken": "1 In–O", "bonds_made": "3 In–O"}, "atoms_within_3.5_Å_xyz": "H 0.00 0.00 0.00; In 0.27 -1.83 -0.02; In 0.02 1.69 0.95; O -1.84 0.49 1.76; O 2.33 -1.15 -0.20; O -0.34 -1.76 -2.02; O -1.41 2.30 -0.51; O 0.92 0.65 2.53; O 0.98 1.17 -2.34; O 0.81 -2.07 2.00; In -1.17 1.34 -2.46; In 2.76 0.89 -1.03; O 1.62 2.62 -0.14; O -2.68 0.10 -1.78; In 2.53 -0.59 1.93; In -0.65 -0.87 3.06", "formation_energy_eV": {"r²SCAN": 1.23, "HSE06": 1.29, "DD-PBE0": 0.97, "HISS": 1.06, "HSE06, relaxed": 1.26}}], "level_(+1/−1)_with_H⁻_alone_at_−1,_from_the_conduction_edge_eV": {"r²SCAN": 1.33, "HSE06": 1.21, "DD-PBE0": 0.89, "HISS": 0.86, "HSE06, relaxed": 1.16}, "methods_agree_on_its_sign": true, "lowest_hydroxyls_beside_two_trapped_electrons_at_charge_−1,_from_267_starts": [{"hydrogen_is": "a hydroxyl", "hydrogen": [{"nearest_O_Å": 0.995, "next_O_Å": 1.76, "between_those_O_Å": 2.75, "nearest_O's_metals": "In at 2.17 Å (4 O), In at 2.26 Å (6 O), In at 2.51 Å (6 O)", "Bader_charge_e": 0.6}], "trapped_electrons": {"of_the_highest_filled_level": "In with 4 O has 15% (and gains 0.44 e), In with 4 O has 15% (and gains 0.49 e)", "closest_of_those_metals": "In–In at 3.13 Å, against 3.65 in the perfect film"}, "H's_wavenumbers_cm⁻¹": [3122, 1143, 1000], "film's_change": {"furthest_move": "O by 1.12 Å", "move_over_0.5_Å": "2 O", "bonds_broken": "2 In–O", "bonds_made": "1 In–O and 2 Mg–O"}, "atoms_within_3.5_Å_xyz": "H 0.00 0.00 0.00; O 0.16 0.98 -0.03; O -0.32 -1.72 -0.10; In 1.99 1.15 -1.19; O 0.31 0.27 -2.65; O 2.33 -0.98 -1.04; In 0.34 1.75 2.08; In 0.44 -1.84 -2.02; In -1.45 1.50 -1.87; O -2.64 -0.06 -1.00; In -0.57 -1.93 2.03; O -0.04 -0.12 2.91; Mg -2.79 0.37 0.91; O -1.80 1.80 1.91; In -2.31 -2.33 -0.74; O -2.60 -1.68 1.40; Mg 2.49 -2.38 0.38", "formation_energy_eV": {"r²SCAN": 0.61, "HSE06": 0.5, "DD-PBE0": 0.21, "HISS": 0.38, "HSE06, relaxed": 0.18}, "notes": ["Here, in r²SCAN, the highest filled level lies over the conduction edge or within 0.3 eV of it, so in a larger cell the band may take its electrons.", "Converging it again in HSE06 moved an atom by 0.9 Å, to another structure, whose energy is the one given."]}, {"hydrogen_is": "a hydroxyl", "hydrogen": [{"nearest_O_Å": 0.979, "next_O_Å": 1.95, "between_those_O_Å": 2.91, "nearest_O's_metals": "In at 2.17 Å (5 O), In at 2.18 Å (6 O)", "Bader_charge_e": 0.59}], "trapped_electrons": {"of_the_highest_filled_level": "In with 5 O has 27% (and gains 0.78 e), In with 5 O has 8% (and gains 0.14 e)", "closest_of_those_metals": "In–In at 2.96 Å, against 3.16 in the perfect film"}, "H's_wavenumbers_cm⁻¹": [3468, 1087, 700], "film's_change": {"furthest_move": "O by 1.98 Å", "move_over_0.5_Å": "1 O", "bonds_broken": "1 In–O"}, "atoms_within_3.5_Å_xyz": "H 0.00 0.00 0.00; O -0.09 0.87 -0.43; O 0.14 -1.53 1.20; O -1.39 -1.34 -1.62; In 1.95 1.50 -0.84; In -1.68 0.74 -1.92; O 1.98 1.25 1.27; In -2.12 -1.89 0.26; In 2.04 -0.75 2.01; O -3.10 0.67 0.19; O 2.82 -0.42 -1.55; In 0.14 2.49 2.13; O -1.09 0.90 2.98", "formation_energy_eV": {"r²SCAN": 0.67, "HSE06": 0.58, "DD-PBE0": 0.28, "HISS": 0.46, "HSE06, relaxed": 0.52}, "notes": ["Here, in r²SCAN, the highest filled level lies over the conduction edge or within 0.3 eV of it, so in a larger cell the band may take its electrons."]}, {"hydrogen_is": "a hydroxyl", "hydrogen": [{"nearest_O_Å": 0.986, "next_O_Å": 1.83, "between_those_O_Å": 2.57, "nearest_O's_metals": "In at 2.20 Å (5 O), In at 2.28 Å (6 O), In at 2.31 Å (6 O)", "Bader_charge_e": 0.61}], "trapped_electrons": {"of_the_highest_filled_level": "In with 3 O has 27% (and gains 0.75 e), In with 5 O has 12% (and gains 0.25 e)", "closest_of_those_metals": "In–In at 3.04 Å, against 3.71 in the perfect film"}, "H's_wavenumbers_cm⁻¹": [3368, 909, 830], "film's_change": {"furthest_move": "O by 0.95 Å", "move_over_0.5_Å": "2 O", "bonds_broken": "2 In–O and 1 Mg–O", "bonds_made": "1 Mg–O"}, "atoms_within_3.5_Å_xyz": "H 0.00 0.00 0.00; O 0.69 0.64 0.29; O -0.30 -1.71 0.55; In 1.70 -1.09 1.39; In 1.97 1.52 -1.26; In -0.25 2.37 1.52; O -1.50 0.76 2.33; O -1.46 -1.32 -2.26; In -2.41 -1.91 -0.48; O 0.39 1.35 -2.79; In -1.15 -1.47 2.57; O -3.35 0.43 -0.47; O -1.21 3.27 -0.14", "formation_energy_eV": {"r²SCAN": 0.97, "HSE06": 0.75, "DD-PBE0": 0.44, "HISS": 0.5, "HSE06, relaxed": 0.71}, "notes": ["Here, in r²SCAN, the highest filled level lies over the conduction edge or within 0.3 eV of it, so in a larger cell the band may take its electrons."]}], "that_level_with_the_lower_of_H⁻_and_a_hydroxyl_beside_two_trapped_electrons_eV": {"r²SCAN": 1.08, "HSE06": 0.97, "DD-PBE0": 0.66, "HISS": 0.75, "HSE06, relaxed": 0.79}, "methods_agree_on_that_one's_sign": true, "note_on_it": "In r²SCAN it rests on a shallow trap, whose electrons the band may take in a larger cell.", "notes": ["The defect was undone at 42 minima of charge +1, and the film gained under 0.05 eV at each."], "run_times": ["rough r²SCAN relaxations of a search, in our DFT code, 139 runs (145 to 146 atoms): 70 to 2,706 s each on 4 vCPUs (AMD EPYC, Intel Xeon).", "r²SCAN single points at the search's sites, with the search for lower states, in our DFT code, 3 runs (146 atoms): 81 to 97 s each on one H100.", "r²SCAN single points at the search's sites, with the search for lower states, in our DFT code (146 atoms): 4,145 s on 8 vCPUs (Intel Xeon).", "r²SCAN relaxation and single point, in our DFT code, 13 runs (145 to 146 atoms): 173 to 778 s each on 8 vCPUs (AMD EPYC, Intel Xeon).", "single points in HSE06, DD-PBE0, HISS, with the search for lower states, in our DFT code, 15 runs (145 to 146 atoms): 35 to 60 s each on one H100.", "HSE06 relaxation and single point, in our DFT code, 9 runs (145 to 146 atoms): 20 to 34 s each on one H100.", "single points in r²SCAN, HSE06, DD-PBE0, HISS, with the search for lower states, in our DFT code (145 atoms): 3,519 s on 32 vCPUs (Intel Xeon).", "single points in HSE06, with the search for lower states, in our DFT code (145 atoms): 489 s on 32 vCPUs (AMD EPYC).", "HSE06 relaxation and single point, in our DFT code, 4 runs (146 atoms): 313 to 876 s each on 16 vCPUs (AMD EPYC, Intel Xeon).", "the whole cell's rough r²SCAN force constants, by finite differences, in our DFT code, 11 runs (146 atoms): 1,450 to 5,209 s each on 16 vCPUs (AMD EPYC, Intel Xeon).", "single points in HSE06, DD-PBE0, HISS, with the search for lower states, in our DFT code, 7 runs (146 atoms): 453 to 784 s each on 16 vCPUs (AMD EPYC, Intel Xeon).", "r²SCAN saddle search and single point, in our DFT code, 9 runs (146 atoms): 212 to 494 s each on 8 vCPUs (AMD EPYC, Intel Xeon).", "HSE06 saddle search and single point, in our DFT code, 5 runs (146 atoms): 695 to 1,088 s each on 16 vCPUs (AMD EPYC, Intel Xeon).", "the whole cell's rough r²SCAN force constants, by finite differences, in our DFT code, 5 runs (146 atoms): 119 to 147 s each on one H100.", "HSE06 saddle search and single point, in our DFT code, 4 runs (146 atoms): 26 to 60 s each on one H100.", "the molecule H₂ in each method, in our DFT code (2 atoms): 42 s on one H200.", "r²SCAN force constants by finite differences, in our DFT code, 12 runs (146 atoms): 127 to 925 s each on 8 vCPUs (AMD EPYC, Intel Xeon)."]}